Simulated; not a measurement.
{"formula": "CaMg5Bi4", "space_group": "P-3m1", "property": "Seebeck coefficient against doping and temperature", "of": {"carriers": "electrons"}, "method": {"name": "Boltzmann equation at a constant relaxation time, on r²SCAN's bands with spin–orbit coupling and without rVV10", "program": "The DFT code and BoltzTraP2 26.3.1", "known_error": "In our tests on six undoped semimetals at 300 K, it had the wrong sign in four, and missed the measured coefficients by 9 to 177 μV/K. In later tests with the DFT code on ScAs and WSi₂, whose bands overlap by over 1 eV, it had the right signs, and missed their small coefficients by up to 7 μV/K. In our tests on 18 doped crystals with gaps under 1 eV in r²SCAN, it missed 76 measured coefficients by 24 μV/K in the median, and nine in ten by under 100. Our checks add no k-points between the lines that a note describes, so a value can occasionally be off by several times what they show, above all where many bands cross near an edge, as in a supercell."}, "notes": ["Each mass is that of one parabolic band with as many electrons and the same conductivity or Seebeck coefficient. Those are of the electrons alone, and count the undoped crystal's own among them.", "The values without an axis are for grains of all orientations side by side.", "While one sign of carrier conducts, the coefficient depends on how the relaxation time changes with energy, and not on its length. The second set of values has scattering in proportion to the density of states, which in doped crystals missed measurements by more, nearly always falling short, and sometimes had the wrong sign.", "The highest power factor is sought among the dopings of 10¹⁷ to 10²¹ per cm³ that give the coefficient the carriers' own sign, and leave the Fermi level within 0.5 eV of the gap.", "Doping only moves the Fermi level in the static crystal's bands, which is crude at 10²¹ per cm³. Phonon drag and polarons are left out, and whether the crystal can be so doped or so heated isn't calculated.", "The remaining notes are on the crystal's structure and ground state.", "Without spin–orbit coupling, the gap in r²SCAN+rVV10 of a compound of Pb, Bi or Po can be far wider than the real one, as it is in PbTe and Bi₂Te₃.", "With spin–orbit coupling a gap in r²SCAN+rVV10 is usually too narrow, so it needn't be nearer the real one than the gap without."], "caution": "Some of these results are doubtful; see the notes after them.", "structure": {"cell": {"a": 4.69, "c": 15.036}, "sites": [["Ca", "1a", 0, 0, 0], ["Mg", "1b", 0, 0, 0.5], ["Mg", "2d", "1/3", "2/3", 0.1919], ["Mg", "2d", "1/3", "2/3", 0.6795], ["Bi", "2d", "1/3", "2/3", 0.3911], ["Bi", "2d", "1/3", "2/3", 0.8766]], "relaxed_in": "r²SCAN+rVV10", "starting_structure": "a calculated one, made by putting other elements into a structure from the Materials Project or the Crystallography Open Database and relaxing it with the learned potential PET-OMat"}, "values": {"net_doping_per_cm3": [1e+18, 1e+19, 1e+20, 1e+21], "seebeck_coefficient_microvolt_per_K": {"300 K": [-73, -181, -130, -18], "600 K": [-78, -108, -167, -37], "900 K": [-73, -87, -152, -58]}, "seebeck_coefficient_with_scattering_by_density_of_states_microvolt_per_K": {"300 K": [49, 30, -92, -13], "600 K": [18, 8, -85, -23], "900 K": [-3, -9, -68, -32]}, "seebeck_coefficient_by_axis_microvolt_per_K": {"a": {"300 K": [-224, -261, -137, -18], "600 K": [-164, -187, -184, -37], "900 K": [-136, -147, -181, -58]}, "c": {"300 K": [94, 12, -92, -12], "600 K": [84, 71, -62, -31], "900 K": [86, 80, 4, -59]}}, "conductivity_over_relaxation_time_1e18_per_ohm_m_s": {"300 K": [1.1, 1.5, 8.8, 67], "600 K": [3.7, 3.9, 9.0, 66], "900 K": [7.1, 7.2, 11, 64]}, "conductivity_over_relaxation_time_by_axis_1e18_per_ohm_m_s": {"a": {"300 K": [0.88, 1.5, 11, 94], "600 K": [3.6, 4.0, 12, 92], "900 K": [7.6, 8.0, 14, 89]}, "c": {"300 K": [1.6, 1.3, 3.6, 13], "600 K": [3.8, 3.6, 3.7, 13], "900 K": [6.0, 5.8, 5.0, 14]}}, "undoped_seebeck_coefficient_microvolt_per_K": {"300 K": -56, "600 K": -75, "900 K": -72}, "undoped_seebeck_coefficient_with_scattering_by_density_of_states_microvolt_per_K": {"300 K": 49, "600 K": 19, "900 K": -2}, "undoped_seebeck_coefficient_by_axis_microvolt_per_K": {"a": {"300 K": -210, "600 K": -162, "900 K": -134}, "c": {"300 K": 100, "600 K": 85, "900 K": 86}}, "undoped_conductivity_over_relaxation_time_1e18_per_ohm_m_s": {"300 K": 1.1, "600 K": 3.7, "900 K": 7.1}, "undoped_conductivity_over_relaxation_time_by_axis_1e18_per_ohm_m_s": {"a": {"300 K": 0.83, "600 K": 3.6, "900 K": 7.6}, "c": {"300 K": 1.6, "600 K": 3.9, "900 K": 6.0}}, "undoped_carriers_of_each_sign_per_cm3": {"300 K": 5.3e+18, "600 K": 2.3e+19, "900 K": 5.1e+19}, "fermi_level_above_the_conduction_band_bottom_eV": {"300 K": [-0.04, -0.02, 0.05, 0.37], "600 K": [-0.06, -0.05, 0.03, 0.36], "900 K": [-0.08, -0.07, 0.0, 0.35]}, "conductivity_mass_in_electron_masses": {"300 K": [0.3, 0.3, 0.32, 0.42], "600 K": [0.33, 0.33, 0.34, 0.43], "900 K": [0.36, 0.36, 0.36, 0.44]}, "seebeck_mass_in_electron_masses": {"300 K": [1.1, 1.1, 1.1, 0.59], "600 K": [1.0, 1.0, 0.97, 0.61], "900 K": [0.9, 0.9, 0.88, 0.66]}, "highest_power_factor_over_relaxation_time_1e10_W_per_m_K2_s": {"300 K": 15, "600 K": 28, "900 K": 39}, "doping_at_that_power_factor_per_cm3": {"300 K": 8e+19, "600 K": 2e+20, "900 K": 3e+20}, "seebeck_coefficient_at_that_power_factor_microvolt_per_K": {"300 K": -143, "600 K": -139, "900 K": -128}, "gap_of_these_bands_eV": 0.02}, "ground_state": {"method": "r²SCAN+rVV10", "program": "dft", "energy_above_hull_meV_per_atom": 1, "magnetic_order": "none"}, "notes_on_the_results": {"notes": ["The undoped crystal's own electrons and holes change the coefficient by 10 μV/K or more up to 10¹⁹ per cm³ at 300 K, up to 10²⁰ at 600 K and up to 10²⁰ at 900 K, and the second set's often at heavier doping and lower temperature too. Those values hang on the gap, and on giving electrons and holes the same relaxation time. r²SCAN usually makes a gap too narrow. HSE06 gives these bands no gap.", "The bands have a gap of 0.02 eV, against a gap of 0.53 eV without spin–orbit coupling. A narrow gap or an overlap can change much with the method, and these results with it.", "The sums count the calculated bands' states within 1.2 eV of the band edges, with BoltzTraP2's limit on the Fermi function's argument (fd._FD_XMAX) set to 60. For the second set, our script finds the mean squared velocity at each energy in bins of 0.005 meV, on up to eight randomly shifted k-meshes.", "BoltzTraP2 interpolated the bands from 426 k-points that symmetry leaves distinct, and misses further points near the edges by about 1 meV. The crystal's lattice planes lie up to 15.0 Å apart, so each k-point near a band edge was put on a line of 12 across the zone, at right angles to those planes. As a check, the sums were repeated with lines of half as many, and with a Fourier series that is smoother from one line to the next, and on a coarser mesh of the interpolated bands, each time with other random shifts. That changes the given tables of Seebeck coefficients and conductivities by 3% or less, with a coefficient's size taken as at least 86 μV/K and at most 500.", "The undoped values hang on the gap, and the coefficient above all on the assumption that electrons and holes have the same relaxation time. At 300 and 600 K the two sets disagree even in its sign, so the bands alone don't settle it."]}, "run_times": {"this_property": ["r²SCAN single point, 2 runs (10 atoms): 7 s (36 k-points) and 12 s (192 k-points) on 4 vCPUs (AMD EPYC).", "r²SCAN single point with band energies (10 atoms, 98 k-points, bands at 70 k-points): 10 s on 16 vCPUs (AMD EPYC).", "r²SCAN single point with band energies, 3 runs (10 atoms, 98 k-points): from 9 s (bands at 5 k-points) to 12 s (bands at 21 k-points) on 4 vCPUs (AMD EPYC), summing to 33 s.", "r²SCAN+SOC single point with band energies, 4 runs (10 atoms, 72 k-points): from 14 s (bands at 19 k-points) to 35 s (bands at 108 k-points) on 16 vCPUs (Intel Xeon), summing to 99 s.", "r²SCAN+SOC single point with band energies (10 atoms, 72 k-points, bands at 231 k-points): 2.6 min on 16 vCPUs (Intel Xeon).", "BoltzTraP2, band interpolation and Boltzmann transport, 4 runs (10 atoms, 8 bands): from 25 s to 47 s (both of those: 426 irreducible k-points) on 4 vCPUs (AMD EPYC), summing to 2.3 min.", "Together these used 83 vCPU-minutes."]}}